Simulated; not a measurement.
{"formula": "Fe5Rh", "space_group": "P4/mmm", "property": "orbital make-up of the electronic states", "method": {"name": "r²SCAN, with Löwdin's projections of the states", "program": "our DFT code", "known_error": "In our tests on 61 crystals, our DFT code and VASP agreed within 0.05 eV on a centre and 1 point on a share nine times in ten, but another choice of orbitals often changes a share by 10 to 60% of itself, and typically moves a centre by 0.1 eV, or by 0.3 for an early metal's d and 0.7 for a metal's p."}, "notes": ["Our DFT code projects the states on free atoms' orbitals, made orthogonal by Löwdin's method, and our own script averages over energy, so counts and shares are approximate.", "A shell's centre is the mean energy of the middle 80% of its filled states, over all its element's atoms, and its marks are the means around their 10% and 90% points. Its count includes its share of the bonds, so a formally empty shell has one too.", "Energies are from the Fermi level, and states are counted down to −12 eV. A shell may have gaps between its marks, so its centre is a mean and needn't be a level. Weight in a distant band can pull a mark far out, and the centre too.", "Densities of states are of both spins, and are converged to about 5%, except beside narrow peaks and in dips. Those at the Fermi level are averaged over about 0.1 eV, so beside a steep edge they take in its tail.", "The rest of the states lies in shells that aren't named, such as most elements' outer s, or in no orbital, as between the atoms. Most metals' empty p shells aren't projected on, so their neighbours' counts and shares take in part of that weight.", "The remaining notes are on the crystal's structure and ground state.", "r²SCAN can give a metal moments that are too large, or that the real one lacks, and can choose the wrong order."], "caution": "The crystal's structure or ground state is in some doubt; see the notes after the results.", "structure": {"cell": {"a": 2.906, "c": 8.733}, "sites": [["Fe", "1a", 0, 0, 0], ["Fe", "2g", 0, 0, 0.3241], ["Fe", "2h", 0.5, 0.5, 0.1608], ["Rh", "1d", 0.5, 0.5, 0.5]], "relaxed_in": "r²SCAN", "starting_structure": "a calculated one from the Alexandria database"}, "values": {"filled_shells": {"Fe 3d": {"electrons_per_atom": 6.7, "centre_eV": -2.59, "lower_mark_eV": -4.7, "upper_mark_eV": -0.8}, "Rh 4d": {"electrons_per_atom": 8.4, "centre_eV": -2.97, "lower_mark_eV": -5.2, "upper_mark_eV": -1.0}}, "states_at_the_fermi_level_per_eV_per_atom": 0.47, "mean_states_per_eV_per_atom_in_ranges_from_the_fermi_level": {"−1.5 to 0 eV": 1.25, "−0.3 to 0 eV": 0.62, "0 to 0.3 eV": 0.37, "0 to 1.5 eV": 0.59}, "shares_at_the_fermi_level_percent": {"Fe 3d": 78, "Rh 4d": 6, "the rest": 16}, "states_at_the_fermi_level_per_eV_per_atom_of_its_element": {"Fe 3d": 0.44, "Rh 4d": 0.16}}, "ground_state": {"method": "r²SCAN", "program": "our DFT code", "energy_above_hull_meV_per_atom": 0, "magnetic_order": "ferromagnetic"}, "notes_on_the_results": {"notes": ["Within 1.5 eV of the Fermi level the density of states, per eV and atom and averaged over about 0.1 eV, is highest (1.77) at −1.30 eV. It stays above half of that from −2.98 to −0.48 eV, which reaches beyond those 1.5 eV. Within 1.5 eV of the Fermi level it is lowest (0.34) at +0.30 eV.", "The remaining notes are on the crystal's structure and ground state.", "The ground state leaves out spin–orbit coupling, which is strong on Rh, and can change or remove the moments, and with them the order and any gap."]}, "run_times": {"this_property": ["Our DFT code, r²SCAN single point with density of states (6 atoms, 576 k-points, 4,232-point k-mesh for the density of states, spin-polarised): 22 s on 16 vCPUs (AMD EPYC)."]}}